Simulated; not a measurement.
{"formula": "Ba2Pd5Ge3", "space_group": "Ibam", "property": "plasma frequency and Fermi velocity", "method": {"name": "r²SCAN", "program": "The DFT code and BoltzTraP2 26.3.1", "known_error": "In our tests on 28 metals, its plasma frequencies missed the measured ones by 13% in the median and were mostly too high, most of all in the magnets Fe and FeSn, at 1.7 and 2.6 times the measured."}, "notes": ["BoltzTraP2 interpolated the bands from 613 irreducible k-points. The sums over the Fermi surface are at 300 K, without spin–orbit coupling. The plasma frequency is Drude's, unscreened. All electrons are taken to have one mean free path λ, which isn't calculated. Correlations that make electrons heavier are left out."], "structure": {"cell": {"a": 10.133, "b": 12.912, "c": 6.466}, "sites": [["Ba", "8j", 0.2482, 0.3679, 0], ["Pd", "4a", 0, 0, 0.25], ["Pd", "8g", 0, 0.2355, 0.25], ["Pd", "8j", 0.1272, 0.6122, 0], ["Ge", "4b", 0.5, 0, 0.25], ["Ge", "8j", 0.1164, 0.1212, 0]], "relaxed_in": "r²SCAN", "starting_structure": "a calculated one from the Alexandria database"}, "values": {"plasma_frequency_eV": 3.05, "rms_fermi_velocity_1e5_m_per_s": 3.59, "resistivity_times_mean_free_path_1e-16_ohm_m2": 21.1, "lowest_plasma_frequency_eV": 2.6, "highest_plasma_frequency_eV": 3.7, "resistivity_times_mean_free_path_along_best_axis_1e-16_ohm_m2": 14.7, "resistivity_times_mean_free_path_along_worst_axis_1e-16_ohm_m2": 28.9}, "ground_state": {"method": "r²SCAN", "program": "dft", "energy_above_hull_meV_per_atom": 62, "magnetic_order": "none"}, "notes_on_the_results": {"notes": ["The plasma frequency is 3.70 eV along c, 2.72 along b and 2.60 along a, with a root mean square of 3.05. On their own k-mesh, these sums have 0.58 states per eV and atom at the Fermi level.", "The resistivity times λ is 14.7 × 10⁻¹⁶ Ω m² along c, 25.2 along b and 28.9 along a, with a harmonic mean of 21.1."]}, "run_times": {"this_property": ["r²SCAN single point with band energies, 7 runs (20 atoms, 96 k-points): from 19 s (bands at 38 k-points) to 2.2 min (bands at 613 k-points) on 16 vCPUs (Intel Xeon), summing to 9.0 min.", "BoltzTraP2, band interpolation and Boltzmann transport, 4 runs (20 atoms, 9 bands): from 3 s (102 irreducible k-points) to 4 s (613 irreducible k-points) on 4 vCPUs (AMD EPYC), summing to 14 s.", "Together these used 2.4 vCPU-hours."]}}